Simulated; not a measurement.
{"formula": "Y5Co2O12", "space_group": "P1", "property": "surface energy and band edges", "of": {"face": "(0 1 0)", "termination": "2 Y, with 4 O at 0.44 Å beneath it as cut"}, "method": {"name": "r²SCAN+U (U = 2.3 eV on Co) on a slab, with HSE06 for the band edges that are marked so", "program": "dft", "known_error": "Magnets with a gap are untested, and on ten faces of other crystals ionisation energies were on average 0.8 eV too low in r²SCAN and 0.4 eV off in HSE06, and up to 1.7 and 1.1 too low. No slab in those tests had a U."}, "notes": ["The slab was started in the crystal's magnetic order, and no other was tried at the face.", "The moments are sizes, for each element's outermost atoms, however deep those lie. Each is within a sphere whose radius is about 0.4 of its atom's shortest bond, so a change in that bond at the face changes the value by that alone.", "The cut breaks 19.6 Y–O (2.27 to 2.30 Å) bonds per nm², for the two new faces together.", "The slab is bare and stoichiometric. A learned potential (PET-OMat) chose its cut and starting positions, from which r²SCAN+U relaxed it, with its middle held. A reconstruction may have been missed.", "The remaining notes are on the crystal's structure and ground state.", "In our tests on oxides, the gap in r²SCAN with a U missed measured ones by 0.5 eV on average, and was about as often too wide as too narrow.", "r²SCAN+U can choose the wrong magnetic order, or give one to a crystal that really has none.", "With a U, an order of the d orbitals can distort a crystal far more than it really does."], "caution": "Some of these results are doubtful; see the notes after them.", "structure": {"cell": {"a": 5.716, "b": 6.695, "c": 7.147, "alpha": 105.46, "beta": 90.1, "gamma": 115.22}, "sites": [["Y", "1a", 0, 0, 0], ["Y", "1a", 0.0016, 0.9947, 0.4781], ["Y", "1a", 0.3071, 0.6119, 0.1426], ["Y", "1a", 0.6125, 0.2241, 0.2872], ["Y", "1a", 0.617, 0.227, 0.809], ["Co", "1a", 0.0725, 0.611, 0.6441], ["Co", "1a", 0.5601, 0.6114, 0.6429], ["O", "1a", 0.2084, 0.9223, 0.7202], ["O", "1a", 0.2103, 0.9157, 0.2185], ["O", "1a", 0.3107, 0.6131, 0.8162], ["O", "1a", 0.3143, 0.6094, 0.4739], ["O", "1a", 0.404, 0.3051, 0.065], ["O", "1a", 0.4091, 0.2916, 0.566], ["O", "1a", 0.7107, 0.918, 0.2212], ["O", "1a", 0.7282, 0.9311, 0.7217], ["O", "1a", 0.8115, 0.6118, 0.8172], ["O", "1a", 0.8155, 0.611, 0.4668], ["O", "1a", 0.8972, 0.3001, 0.5657], ["O", "1a", 0.9067, 0.308, 0.0683]], "relaxed_in": "r²SCAN+U (U = 2.3 eV on Co)", "starting_structure": "a guess, made by putting other elements into another crystal's structure, and relaxing or resizing it with learned potentials", "slab": {"atoms": 114, "thickness_A": 17.4, "surface_cell": {"a": 9.14, "b": 9.16, "gamma": 77.3}}}, "values": {"surface_energy_J_per_m2": 1.64, "ionisation_energy_eV": 4.0, "electron_affinity_eV": 3.36, "ionisation_energy_hse06_eV": 4.64, "electron_affinity_hse06_eV": 2.85, "gap_at_face_eV": 0.64, "tensile_surface_stress_averaged_over_directions_N_per_m": 0.0, "outer_atoms_move_out_from_slab_middle_A": {"Y": -0.26}, "moment_within_spheres_of_topmost_atoms_μB": {"Co": 0.87}, "their_moment_within_spheres_in_the_crystal_μB": {"Co": {"least": 0.92, "greatest": 1.5}}}, "ground_state": {"method": "r²SCAN+U", "program": "dft", "energy_above_hull_meV_per_atom": 22, "magnetic_order": "antiferromagnetic"}, "notes_on_the_results": {"notes": ["Those differ slightly, which adds to the error of any difference between the runs, and can by itself fail a check.", "In HSE06 the crystal and the slab may have their open shells in different states, so its band edges are less sure.", "In the slab's middle, the orbitals that have a U started from the crystal's own filling. Near its faces they went on from a thinner slab's, which had started from that too. The free atoms were slightly shaken. Some or all of the outer Co ions ended in another filling than the crystal's. The outer ions' other fillings weren't searched, and one may lie lower.", "Another cut of this face, which the learned potential puts about as low or lower, wasn't calculated to the end or failed a check.", "The remaining notes are on the crystal's structure and ground state.", "The crystal's structure is within 0.1 Å of space group C2.", "The crystal's relaxation began in space group C2/m with 19 atoms in the primitive cell, and didn't keep that symmetry."]}, "run_times": {"this_property": ["The learned potential PET-OMat, first guess at the structure, which DFT may not use (38 atoms): 9 s on 4 vCPUs (AMD EPYC).", "The learned potential PET-OMat, screening and relaxations of candidate slabs, 4 runs: from 78 s (at most 96 atoms, 1 face) to 11 min (at most 200 atoms, 8 faces) on 16 vCPUs, summing to 19 min.", "r²SCAN+U single point, out of memory, 4 runs (spin-polarised, cell with vacuum): from 10 s (114 atoms, 15 k-points) to 15 s (114 atoms, 16 k-points) on 32 vCPUs (Intel Xeon), summing to 55 s.", "r²SCAN+U single point, with its SCF unconverged, 3 runs (114 atoms, spin-polarised, cell with vacuum): from 80 min (15 k-points) to 1.8 h (16 k-points) on 32 vCPUs (Intel Xeon), summing to 4.6 h.", "r²SCAN+U single point (114 atoms, 16 k-points, spin-polarised, cell with vacuum): 88 min on 32 vCPUs (Intel Xeon).", "r²SCAN+U single point, 9 runs (spin-polarised): from 33 s (76 atoms, 4 k-points, cell with vacuum) to 48 min (114 atoms, 36 k-points, cell with vacuum) on 16 vCPUs, summing to 2.1 h.", "r²SCAN+U single point (114 atoms, 54 k-points, spin-polarised, cell with vacuum): 34 min on 32 vCPUs (AMD EPYC).", "r²SCAN+U relaxation in a fixed cell, 3 runs (spin-polarised, 6 steps): from 2.2 min (76 atoms, 9 k-points, cell with vacuum) to 4.0 min (114 atoms, 9 k-points, cell with vacuum) on 16 vCPUs (AMD EPYC), summing to 9.2 min.", "r²SCAN+U single point with band energies, 3 runs (spin-polarised): from 22 s (38 atoms, 18 k-points, bands at 1 k-point) to 4.3 min (114 atoms, 16 k-points, bands at 14 k-points, cell with vacuum) on 16 vCPUs (AMD EPYC), summing to 5.4 min.", "HSE06 single point with band energies (38 atoms, 18 k-points, bands at 6 k-points, spin-polarised): 4.3 min on 32 vCPUs (Intel Xeon).", "HSE06 single point (76 atoms, 4 k-points, spin-polarised, cell with vacuum): 4.5 h on 32 vCPUs (Intel Xeon).", "Together these used 403 vCPU-hours.", "These runs were for 6 cuts of its faces together."]}}